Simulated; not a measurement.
{"formula": "BaYPt2", "space_group": "P4/mmm", "property": "relaxed structure and formation energy", "method": {"name": "r²SCAN", "program": "our DFT code", "known_error": "On alloys and other crystals with few anions or none in our tests, it missed measured formation enthalpies by 0.05 eV per atom and volumes by 1.5% on average. Its competing phases and elements may have used any of our builds. Put on one zero, their energies agreed within 0.13 meV per atom in nine of ten, but about one magnetic run in fifty ended in another state."}, "notes": ["A learned potential took the relaxation's first steps, and DFT finished it. No distortion of lower symmetry was looked for, except any that an order of spins or orbitals brings, so the crystal may be unstable against one.", "The values with spin–orbit coupling rest on a further run, with no atom moved. All the others leave it out. In our tests on six compounds, our DFT code and VASP differed by 0.01 eV per atom on average in the coupling's effect on the formation energy.", "The hull is built from a list of measured and predicted phases of these elements, in the same method. Most of those were relaxed by a learned potential and then loosely by DFT, which in a few left the potential's cell as it was.", "In our tests the cohesive energies of 22 transition metals missed by 0.4 eV per atom on average, and a compound carries its elements' errors in proportion.", "The states at the Fermi level are averaged over about 0.1 eV.", "The formation energy is relative to bcc Ba, hcp Y (ferromagnetic in r²SCAN, unlike the real metal; the moments lower that metal by about 40 meV per Y atom) and fcc Pt.", "Our list of phases has no other structure of this formula, so none was compared."], "values": {"formation_energy_eV_per_atom": -1.048, "energy_above_hull_meV_per_atom": 74, "cohesive_energy_eV_per_atom": 5.43, "band_gap_eV": 0.0, "states_at_fermi_level_per_eV_per_atom": 0.44, "unenhanced_sommerfeld_coefficient_mJ_per_K2_per_mol_of_atoms": 1.03, "density_g_per_cm3": 10.49, "volume_Å3_per_atom": 24.39, "magnetic_order": "none", "formation_energy_with_spin_orbit_eV_per_atom": -0.993, "band_gap_with_spin_orbit_eV": 0.0, "states_at_fermi_level_with_spin_orbit_per_eV_per_atom": 0.48, "dimensions_of_bonding": 3, "is_polar": false, "nearest_neighbours_Å": {"Y–Pt": 2.96, "Ba–Pt": 3.4}, "neighbours": {"Ba": "8 Pt at 3.40 Å, 4 Ba at 3.61 Å and 2 Y at 3.75 Å", "Y": "8 Pt at 2.96 Å, 4 Y at 3.61 Å and 2 Ba at 3.75 Å", "Pt": "4 Y at 2.96 Å, 5 Pt (1 at 3.01 and 4 at 3.61 Å) and 4 Ba at 3.40 Å"}, "lowest_mixture_of_other_formulas": [{"formula": "BaPt", "space_group": "P6_3/mmc", "share_of_atoms": 0.5, "formation_energy_eV_per_atom": -0.893, "structure_is_from": "the Materials Project"}, {"formula": "YPt", "space_group": "Pnma", "share_of_atoms": 0.5, "formation_energy_eV_per_atom": -1.351, "structure_is_from": "the Materials Project"}], "energy_above_that_mixture_meV_per_atom": 74}, "structure": {"cell": {"a": 3.605, "c": 7.506}, "sites": [["Ba", "1a", 0, 0, 0], ["Y", "1b", 0, 0, 0.5], ["Pt", "2h", 0.5, 0.5, 0.2996]], "relaxed_in": "r²SCAN", "before_relaxation": {"source": "a calculated one from the Alexandria database", "space_group": "P4/mmm", "cell": {"a": 3.634, "c": 7.569}, "sites": [["Ba", "1a", 0, 0, 0], ["Y", "1b", 0, 0, 0.5], ["Pt", "2h", 0.5, 0.5, 0.2999]]}}, "notes_on_the_results": {"notes": ["No lower state came from starting with parallel spins."]}, "run_times": {"relaxation_and_ground_state": ["The learned potential PET-MAD, first guess at the structure, which DFT may not use (4 atoms): 10 s on 4 vCPUs (AMD EPYC).", "Our DFT code, r²SCAN single point, 4 runs (4 atoms): from 4 s (100 k-points, spin-polarised) to 6 s (300 k-points, spin-polarised, light settings) on 4 vCPUs (AMD EPYC), summing to 20 s.", "Our DFT code, r²SCAN relaxation (4 atoms, 384 k-points, 5 steps): 22 s on 4 vCPUs (AMD EPYC).", "Our DFT code, r²SCAN relaxation (4 atoms, 2,028 k-points, 5 steps): 15 s on 16 vCPUs (Intel Xeon).", "Our DFT code, r²SCAN single point with band energies (4 atoms, 486 k-points, bands at 205 k-points): 25 s on 4 vCPUs (AMD EPYC).", "Our DFT code, r²SCAN single point with density of states (4 atoms, 1,600 k-points): 38 s on 4 vCPUs (AMD EPYC).", "Our DFT code, r²SCAN+SOC single point with density of states (4 atoms, 1,600 k-points): 11 s on 16 vCPUs (AMD EPYC).", "Together these used 15 vCPU-minutes."]}}